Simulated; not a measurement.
{"formula": "AgSnO(PO4)", "space_group": "C2/c", "property": "point defect", "of": {"defect": "interstitial Sn"}, "method": {"name": "r²SCAN supercell at one k-point, searched from several starting structures in PBEsol, relaxed in VASP, given its energies by single points in our DFT code, corrected for its size, and set against HSE06's band edges", "program": "VASP 6.6.1 for the supercells' structures, with our DFT code for their energies, our DFT code for the band edges and the permittivity, our DFT code for the search for higher spins, and pydefect 0.10.1 for the correction", "known_error": "This sort of defect wasn't checked systematically, but donors' levels deeper than 0.1 eV were 0.4 eV from measured ones on average, and anion vacancies' 0.6 eV; formation energies were 0.5 eV off for Schottky and Frenkel pairs, nearly all in halides, and a like calculation of neutral oxygen vacancies was 0.8 eV off. All those tests but the oxygen vacancies' had VASP's energies for the supercells, and not our DFT code's. For those energies the cells weren't relaxed again in our DFT code, which would usually change the energies only slightly. A capture's relaxation and emission peak are more sensitive to that."}, "notes": ["Charges from +4 to 0 were calculated, in a supercell of 80 atoms whose images lie 10.3 Å apart. There, at one mean-value k-point, away from Γ, VASP relaxed 19 defect structures with PBEsol, and then, with r²SCAN, the best at each charge that the defect held. A relaxation stops, often at its first step in the second functional, once it is predicted to gain under 4 meV more in the first or 8 meV in the second, and that gain is counted. One that runs out of steps may have up to 50 meV left. The size correction (after Kumagai and Oba) uses a static permittivity of 8.1 to 11.5 by axis.", "The remaining notes are on the crystal's structure and ground state.", "r²SCAN puts Cu's and Ag's filled d levels too high, so such a compound's gap is typically 0.8 to 1.5 eV too narrow, and can close."], "caution": "Some of these results are doubtful; see the notes after them.", "structure": {"cell": {"a": 6.944, "b": 8.795, "c": 7.253, "beta": 116.1}, "sites": [["Ag", "4e", 0, 0.3363, 0.25], ["Sn", "4a", 0, 0, 0], ["P", "4e", 0, 0.6818, 0.25], ["O", "4e", 0, 0.0827, 0.25], ["O", "8f", 0.0905, 0.2173, 0.6317], ["O", "8f", 0.1779, 0.4233, 0.9006]], "relaxed_in": "r²SCAN", "starting_structure": "a calculated one from the Alexandria database"}, "values": {"host_band_gap_eV": 3.19, "stable_charges": null, "transition_levels": [{"charges": "+2/0", "above_valence_band_eV": null, "below_conduction_band_eV": null}], "formation_energy_with_fermi_level_at_valence_band_top_eV": {"+2": 1.96, "+1": null, "0": 6.5}, "formation_energy_with_fermi_level_in_mid_gap_eV": 5.16, "growth_for_these_energies": {"chemical_potentials_from_elements_at_0_K_eV": {"Sn": -3.84}, "in_equilibrium_with": ["the phases into which the crystal would decompose, in its place", "elemental Ag", "solid SnO₂ from the Materials Project", "solid Ag₃PO₄ (structure by analogy)", "solid AgSn₂(PO₄)₃ (structure by analogy)"]}}, "ground_state": {"method": "r²SCAN", "program": "our DFT code", "energy_above_hull_meV_per_atom": 30, "magnetic_order": "none"}, "notes_on_the_results": {"notes": ["Aligned by the mean electrostatic potential, HSE06's valence-band top lies 0.94 eV below r²SCAN's, and its conduction-band bottom 0.35 eV above r²SCAN's, whose gap is 1.91 eV with the supercell's settings. These values leave out spin–orbit coupling, which narrows the ground state's gap by 0.06 eV. Unless it is said below, a deep level stays put while those edges move, so its depth changes by that edge's shift.", "The formation energies and levels are from single points in our DFT code with r²SCAN, at the same k-point, on the structures that VASP relaxed: the perfect cell's and the defect's at charges of +4, +2, +1 and 0. The elements' energies are our DFT code's too, as the chemical potentials are. The structures, the spins, the orbitals that decide which states count and the relaxation that follows a capture are VASP's. So are r²SCAN's own gap and band edges above, and the energy by which the perfect crystal traps a carrier, which therefore compares only roughly with the energies here.", "At a charge of +2, it has 3 O at 2.09 to 2.49 Å, and one Ag atom has moved 2.6 Å away from it. At a charge of 0, it has 4 O at 2.17 to 2.23 Å and 1 Ag at 2.55 Å, and one Sn atom has moved 1.6 Å away from it.", "At a charge of +4 it or the atoms near it can rearrange, but the best such structure that was found seems to miss being stable by 0.03 eV (which isn't settled) where it comes nearest: it has 4 O at 2.03 to 2.12 Å, and one Ag atom has moved 1.7 Å away from it.", "By these energies the crystal can't form from O₂ at 1000 K and 1 bar (−1.10 eV for O), so, of the growths that its competing phases allow, the one that needs the least of that gas is taken, whether or not it is the best. These energies put the crystal 30 meV per atom above its competing phases of other formulas, so it is taken as level with them, which narrows the chemical potentials' range or fixes them. From its element at 0 K, whatever else that would form, it costs 3.84 eV less.", "Where a closed shell's last filled and first empty orbitals lay close in energy and were at least partly localised, our DFT code relaxed it in r²SCAN both without spin and as a triplet. For the charge of +4, where they lay 0.26 eV apart, the triplet puts a hole into the valence band, and so isn't counted as a state of the defect; its total energy is 0.16 eV higher than the closed shell's. No state with opposed spins and no net moment was sought.", "No run was made at a negative charge, since the search stops where PBEsol shows no level of the defect's own for more electrons, so such a state isn't ruled out. Not every starting structure settled in the search for a distortion that traps an electron at a charge of +4, so a lower state at a charge of +3 may have been missed.", "This method gives each carrier all of its band edge's move from r²SCAN to HSE06, or none of it, though a carrier may really take a part. Carriers that several atoms near the defect share are given none, which may leave the calculated state too low at a charge of +4. So the energy at a charge of +4 turns on that, and isn't settled.", "These numbers aren't settled, and are only for information. With the Fermi level at the valence-band top, the formation energy came out at 2.00 eV at a charge of +4.", "Each charge's spin was chosen at a k-point that splits degenerate levels, and in PBEsol unless another came close there or a triplet was run as above, so a higher one may be the true one. Only its likeliest places were calculated, so a lower one may have been missed. At a charge of +2 it has pushed one Ag so far that it may have taken that atom's site, and left that atom as the interstitial. The two may then cost less apart. Only the nearest neighbours are listed, so longer bonds may be left out. HSE06 often makes so wide a gap too narrow, by a few tenths of an eV or, in the widest, by over 2 eV, so levels may lie further from one edge or both than is given, and one just inside the true gap may be missed. The edges' error also passes into the formation energies of charged states, and of those with a shallow or localised carrier.", "At some charges this defect may be lower with a carrier that traps itself beside it, since such a trap wasn't sought at every charge. So the values that this is likeliest to change aren't given, and the others are for the structures that were found.", "At one or more charges, the potentials at the distant atoms, on which the correction for the supercell's size is aligned, disagree among themselves. So that correction is unusually uncertain there, and the values that it's likeliest to spoil aren't given."]}, "run_times": {"this_property": ["Our DFT code, r²SCAN single point (16 atoms, 48 k-points): 16 s on 4 vCPUs (Intel Xeon).", "Our DFT code, HSE06 single point with band energies (16 atoms, 48 k-points, bands at 2 k-points): 29 s on 16 vCPUs (AMD EPYC).", "Our DFT code, r²SCAN single point with band energies (16 atoms, 100 k-points, bands at 4 k-points): 20 s on 4 vCPUs (Intel Xeon).", "Our DFT code, r²SCAN DFPT Γ-point phonons, permittivity and Born charges with their ground state (16 atoms, 84 k-points, further k-points of its own for the field's response): 1.9 min on 16 vCPUs (Intel Xeon).", "pydefect, finite-size charge corrections, 21 runs: 2 to 3 s each on 4 vCPUs (AMD EPYC), summing to 54 s.", "Our DFT code, r²SCAN relaxation of a supercell's atoms, to compare its spins, 2 runs (81 atoms, 1 k-point): 1.8 min (3 steps) and 5.9 min (spin-polarised, 7 steps) on 4 vCPUs (Intel Xeon).", "Our DFT code, r²SCAN single point, 5 runs (1 k-point): from 21 s (81 atoms) to 34 s (81 atoms, spin-polarised, charged cell) on 4 vCPUs (Intel Xeon), summing to 2.1 min.", "Its runs, timed or not, include those on the perfect crystal, and any on an element, but not those behind its hull of competing phases."]}}